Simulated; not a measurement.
{"formula": "UHfSe4", "space_group": "C2/m", "property": "Bader charges", "method": {"name": "r²SCAN+rVV10, with Bader's analysis of the density", "program": "our DFT code", "known_error": "In our tests on over 100 crystals, our DFT code's and VASP's mean charges of an element differed by 0.01 e in the median, and by about 0.3 e at most, in perchlorates, where our DFT code's match a calculation with all the electrons."}, "notes": ["A Bader charge is not an oxidation state: in a salt it's usually smaller, and in an alloy it also counts how the atoms share the space.", "Our own script averages the atoms' charges, and gives any maximum of the density on a bond between two like atoms of a non-metal or metalloid to those atoms.", "Electrons between the atoms, as in an electride, count as an atom's unless the density has a maximum there.", "The values leave out spin–orbit coupling.", "The remaining notes are on the crystal's structure and ground state.", "A partly filled 5f shell has several states in r²SCAN, and a calculation can end in one that is up to 0.1 eV per atom above the lowest, with another gap and another ranking of the magnetic orders.", "The ground state's moments on uranium are the spins alone, without the orbital moments that spin–orbit coupling brings. The real moments on uranium, and their order, may be quite different, or they may vanish.", "r²SCAN puts the filled 5f levels of uranium too high and the empty ones too low, which can close a gap, and then makes its magnetic order unreliable.", "r²SCAN+rVV10 can give a metal moments that are too large, or that the real one lacks, and can choose the wrong order."], "caution": "The crystal's structure or ground state is in some doubt; see the notes after the results.", "structure": {"cell": {"a": 14.089, "b": 3.946, "c": 6.855, "beta": 118.7}, "sites": [["U", "2a", 0, 0, 0], ["Hf", "2d", 0, 0.5, 0.5], ["Se", "4i", 0.1232, 0, 0.7748], ["Se", "4i", 0.3745, 0, 0.6906]], "relaxed_in": "r²SCAN+rVV10", "starting_structure": "a calculated one from the Alexandria database"}, "values": {"mean_charges_e": {"U": 1.94, "Hf": 2.08, "Se": -1.0}, "mean_basin_volumes_Å3": {"U": 20.4, "Hf": 13.5, "Se": 33.3}}, "ground_state": {"method": "r²SCAN+rVV10", "program": "our DFT code", "energy_above_hull_meV_per_atom": 58, "magnetic_order": "ferromagnetic", "kind_of_order_is_decided_in_this_method": false}, "notes_on_the_results": {"notes": ["The remaining notes are on the crystal's structure and ground state.", "The magnetic order is undecided, since the lowest states are too close to rank with confidence."]}, "run_times": {"this_property": ["Our DFT code, r²SCAN+rVV10 single point with Bader charges (6 atoms, 640 k-points, spin-polarised): 1.7 min on 16 vCPUs (Intel Xeon)."]}}